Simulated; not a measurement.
{"material": "amorphous Ge₁₆Te₆₃Se₂₁", "family": "selector and phase-change alloys", "design": {"base": "Te", "second": "Se", "second_percent": 21, "third": "Ge", "third_percent": 16, "fourth": null, "fourth_percent": 0}, "nominal_atomic_percent": {"Ge": 16.0, "Se": 21.0, "Te": 63.0}, "method": "One cell of this glass, which learned potentials quenched from the melt and DFT then relaxed. One cell's values scatter about the glass's. The melts were cooled under a load, which was chosen to bring six trial glasses near their measured densities. So fast a quench leaves more disorder than a real glass has, and the composition may really crystallise or unmix. VASP then calculated the cells in r²SCAN+rVV10 at one k-point, without spin. A learned potential proposes how the ions follow a strain or a field, and directions in which it slides are pinned. That can leave one cell's modulus a fifth too high. The moduli are Voigt's averages, an upper bound. Neighbours are counted within 0.4 Å of the sum of their covalent radii but not across four-membered rings, and their means are over the atoms. The mean bond length averages each kind of bond's median. The formation energy is from the elements' crystals and molecules, with no correction. The electrons' responses are plain r²SCAN's. The spectrum is of independent electrons on a finer mesh, with the empty bands raised by HSE06's shift. Tauc's line is fitted where α is 100,000 to 400,000 per cm. The index is at 1550 nm, from that spectrum alone. The index leaves out the defects' absorption, below the Tauc gap or under 0.25 eV in r²SCAN. A nearly gapless cell's index can be a fifth from the others'.", "check_against_measurements": {"summary": "Against measurements on chalcogenide films and glasses, this method's mean error, and its root-mean-square error in a change, were: density 3% low and 4% (32 cases, and 1 with no value); Young's modulus 14% low and 20% (32 cases); index 7% high and 11% (18 cases); dielectric constant κ 4% high and 24% (8 cases, and 2 with no value); Tauc gap 22% low and 29% (27 cases). Over amorphous materials of all sorts, they were 1% high and 2% for 50 bond lengths, and 1% high and 13% for 53 coordination numbers. Between like materials the Tauc gap did no better than predicting no change. There were too few cases to judge dielectric constant κ. No formation energy or thermal conductivity was compared.", "properties": {"density": {"bar": "met", "least_change_taken_as_resolved": "10%"}, "Young's modulus": {"bar": "missed, with an error in a change of 20%, against a bar of 13% and 44% for predicting no change", "least_change_taken_as_resolved": "22%"}, "refractive index": {"bar": "missed, with an error in a change of 11%, against a bar of 3.5% and 22% for predicting no change", "least_change_taken_as_resolved": "13%"}, "mean bond length": {"bar": "missed, with an error in a change of 2.7% among films, against a bar of 2% and 22% for predicting no change", "least_change_taken_as_resolved": "4%"}, "mean coordination number": {"bar": "missed, with an error in a change of 13% (15% among films), against a bar of 10% and 69% for predicting no change", "least_change_taken_as_resolved": "17%"}}, "failed": {"Tauc gap, between like materials": "an error in a change of 29%, against a bar of 9% and 24% for predicting no change"}}, "atoms_in_the_cell": {"Ge": 16, "Se": 21, "Te": 63}, "density_g_per_cm3": 5.221, "youngs_modulus_gpa": 17.956, "mean_coordination": 2.5, "mean_bond_length_angstrom": 2.654, "formation_energy_ev_per_atom": 0.027, "refractive_index": 4.13, "tauc_gap_ev": 0.66, "bulk_modulus_gpa": 14.449, "shear_modulus_gpa": 6.944, "hse06_gap_between_levels_at_gamma_ev": 0.274, "failures": ["It gave no response to a field. Its gap in r²SCAN is under 0.25 eV, which is too narrow for a finite field."], "structure_from_the_learned_potential": {"cubic_cell_side_angstrom": 15.086, "positions_angstrom": {"Ge": [[0.678, 8.45, 14.672], [7.233, 7.584, 4.353], [7.521, 1.812, 1.363], [9.856, 7.274, 10.275], [10.645, 12.253, 13.544], [12.402, 8.75, 4.62], [0.523, 13.695, 0.273], [13.202, 12.771, 11.946], [6.251, 7.518, 10.958], [7.523, 7.427, 7.454], [6.217, 14.397, 15.003], [12.027, 8.558, 7.707], [13.901, 8.983, 1.258], [8.108, 11.297, 0.073], [2.826, 10.769, 14.204], [10.065, 8.009, 1.863]], "Se": [[0.819, 10.237, 12.988], [12.439, 10.778, 12.995], [5.1, 8.375, 12.809], [12.962, 10.3, 6.36], [2.951, 8.698, 0.304], [14.411, 8.138, 3.456], [1.858, 12.961, 7.859], [3.047, 12.405, 9.82], [2.678, 12.564, 0.661], [10.748, 9.789, 3.274], [8.333, 7.16, 12.055], [11.617, 14.315, 12.873], [8.348, 9.024, 5.906], [6.041, 6.271, 5.961], [6.661, 8.955, 9.089], [6.339, 12.353, 1.232], [11.514, 7.014, 5.936], [5.156, 0.977, 1.152], [8.29, 0.317, 14.599], [11.856, 6.748, 11.391], [10.218, 12.123, 0.783]], "Te": [[0.054, 4.27, 10.508], [2.782, 5.847, 11.817], [7.286, 4.368, 15.054], [9.102, 5.609, 8.412], [10.796, 3.296, 1.362], [5.693, 8.808, 2.591], [2.827, 1.479, 10.865], [6.225, 2.3, 8.354], [2.464, 2.884, 4.789], [3.462, 9.886, 9.605], [9.569, 3.014, 12.0], [14.02, 0.612, 3.346], [14.835, 1.202, 12.716], [10.698, 4.596, 13.988], [12.987, 1.384, 6.911], [8.303, 11.624, 12.564], [9.229, 1.504, 4.863], [1.35, 4.386, 8.036], [6.844, 12.909, 8.628], [2.271, 1.617, 8.178], [0.745, 7.444, 7.321], [0.09, 6.104, 13.808], [13.139, 12.356, 9.397], [11.155, 3.165, 5.908], [3.504, 3.656, 13.439], [10.131, 9.607, 9.101], [13.999, 4.929, 2.575], [10.841, 0.228, 3.015], [4.789, 5.635, 9.877], [4.951, 11.135, 12.678], [13.774, 11.634, 1.364], [4.487, 4.765, 0.69], [9.178, 12.882, 7.07], [12.226, 0.964, 9.578], [0.552, 13.634, 12.6], [14.649, 4.282, 5.118], [13.476, 6.978, 9.219], [4.113, 13.236, 4.554], [5.424, 11.267, 5.97], [8.847, 1.588, 8.872], [13.62, 2.581, 0.909], [4.532, 14.049, 13.01], [0.939, 8.68, 9.826], [1.595, 5.703, 1.581], [5.477, 0.573, 10.675], [8.5, 14.38, 10.434], [3.293, 9.503, 6.606], [7.97, 8.687, 0.425], [11.995, 7.54, 0.164], [15.046, 14.379, 8.862], [5.47, 0.222, 6.26], [8.971, 5.991, 3.142], [12.344, 3.633, 10.32], [8.264, 12.727, 4.465], [0.59, 11.976, 3.361], [1.317, 1.371, 0.1], [14.266, 13.488, 5.194], [11.16, 12.944, 4.489], [3.111, 8.779, 3.807], [2.913, 5.943, 4.086], [6.743, 3.381, 12.548], [5.232, 2.331, 4.554], [1.787, 0.703, 3.08]]}}, "structure_relaxed_by_dft": {"cubic_cell_side_angstrom": 15.116, "positions_angstrom": {"Ge": [[0.63, 8.57, 14.672], [7.244, 7.597, 4.396], [7.536, 1.859, 1.492], [9.866, 7.397, 10.33], [10.761, 12.223, 13.578], [12.416, 8.688, 4.608], [0.428, 13.789, 0.236], [13.339, 12.771, 11.991], [6.236, 7.654, 11.021], [7.51, 7.503, 7.525], [6.262, 14.437, 0.007], [12.028, 8.581, 7.732], [13.881, 8.994, 1.212], [8.145, 11.261, 0.023], [2.871, 10.889, 14.265], [10.053, 7.978, 1.847]], "Se": [[0.925, 10.325, 12.973], [12.55, 10.752, 12.979], [5.004, 8.454, 12.859], [13.013, 10.257, 6.321], [2.858, 8.856, 0.408], [14.365, 8.043, 3.377], [2.034, 13.161, 7.887], [3.182, 12.561, 9.838], [2.637, 12.717, 0.636], [10.729, 9.733, 3.296], [8.34, 7.346, 12.116], [11.768, 14.305, 12.965], [8.407, 9.024, 5.943], [6.078, 6.281, 6.029], [6.616, 9.064, 9.121], [6.354, 12.297, 1.163], [11.562, 6.977, 5.986], [5.284, 0.779, 1.556], [8.356, 0.328, 14.809], [11.868, 6.865, 11.442], [10.267, 12.047, 0.77]], "Te": [[0.1, 4.248, 10.418], [2.795, 5.857, 11.812], [7.171, 4.359, 15.0], [9.109, 5.701, 8.5], [10.809, 3.256, 1.369], [5.604, 8.741, 2.667], [2.86, 1.483, 10.629], [6.41, 2.282, 8.253], [2.332, 2.737, 4.592], [3.407, 9.971, 9.698], [9.585, 2.958, 12.097], [13.965, 0.49, 3.355], [14.988, 1.234, 12.617], [10.671, 4.616, 14.084], [12.875, 1.339, 6.935], [8.444, 11.623, 12.562], [9.17, 1.227, 4.841], [1.319, 4.536, 7.964], [6.907, 12.984, 8.736], [2.445, 1.844, 7.929], [0.684, 7.628, 7.344], [0.076, 6.269, 13.718], [13.253, 12.46, 9.406], [10.956, 3.036, 5.931], [3.422, 3.644, 13.4], [10.139, 9.707, 9.089], [13.943, 4.876, 2.425], [10.907, 0.003, 3.045], [4.902, 5.665, 9.964], [4.991, 11.203, 12.706], [13.769, 11.615, 1.42], [4.423, 4.806, 0.599], [9.22, 13.006, 7.114], [12.246, 1.004, 9.659], [0.654, 13.688, 12.58], [14.494, 4.281, 4.949], [13.479, 7.001, 9.251], [4.343, 13.148, 4.465], [5.498, 11.241, 6.06], [9.022, 1.581, 8.94], [13.581, 2.406, 0.901], [4.634, 14.219, 13.063], [0.883, 8.732, 9.903], [1.549, 5.79, 1.51], [5.562, 0.644, 10.616], [8.574, 14.452, 10.567], [3.304, 9.531, 6.797], [7.92, 8.683, 0.489], [11.943, 7.583, 0.087], [0.026, 14.442, 8.874], [5.561, 0.222, 6.182], [8.917, 5.965, 3.116], [12.369, 3.663, 10.378], [8.263, 12.738, 4.539], [0.541, 11.889, 3.391], [1.279, 1.368, 0.084], [14.256, 13.428, 5.26], [11.24, 12.83, 4.661], [3.061, 8.684, 3.956], [2.837, 5.87, 4.043], [6.754, 3.421, 12.441], [5.14, 2.444, 4.62], [1.756, 0.464, 3.047]]}}, "run_times": ["melt and quench on a learned NEP in LAMMPS, and an anneal on PET-MAD-S 1.6, 6 runs (100 atoms): 1,037 to 1,092 s each on 4 vCPUs (AMD EPYC, Intel Xeon).", "r²SCAN+rVV10 relaxation in VASP, 6 runs (100 atoms): 972 to 3,131 s each on 16 vCPUs (AMD EPYC, Intel Xeon).", "a step, with no result, 4 runs: 88 to 9,044 s each on 16 vCPUs (AMD EPYC).", "r²SCAN+rVV10 elastic constants in VASP, 6 runs (100 atoms): 927 to 1,927 s each on 16 vCPUs (AMD EPYC, Intel Xeon).", "HSE06 levels in VASP, 4 runs (100 atoms): 213 to 270 s each on 16 vCPUs (AMD EPYC).", "r²SCAN optical spectrum in VASP, 4 runs (100 atoms): 425 to 812 s each on 16 vCPUs (AMD EPYC, Intel Xeon)."]}